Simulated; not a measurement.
{"formula": "Rb2LaDyS4", "space_group": "P2/m", "property": "effective masses", "method": {"name": "r²SCAN+rVV10 without spin–orbit coupling or phonons, as the bare bands' conductivity masses, averaged over each edge's carriers at 300 K", "program": "Our DFT code and BoltzTraP2 26.3.1", "known_error": "We have no test with 4f electrons in the core, and in our tests against HSE06 with spin–orbit coupling, r²SCAN's mean masses were 8% off for the electrons of 12 semiconductors and 13% off for the holes of nine, which were mostly too light."}, "notes": ["A carrier's mass is the harmonic mean over directions.", "The distance to the next band is the least at one k-point, among the states within 0.1 eV of the edge.", "Real 4f levels, which are left out, can lie within the gap, and then take the place of a band edge.", "Coordinates of k are in the reciprocal axes of the conventional cell.", "The remaining notes are on the crystal's structure and ground state.", "Dy is calculated as trivalent, with its 4f electrons held in the core, so their moment and levels are left out. Its PAW file is pslibrary's, regenerated with an added f projector that was set by agreement with VASP.", "The gap in r²SCAN+rVV10 is usually too narrow, but the 4f levels that are left out, above all Pr's and Tb's, can really lie inside a wide gap, and make the real one narrower still."], "structure": {"cell": {"a": 7.224, "b": 4.164, "c": 7.979, "beta": 107.49}, "sites": [["Rb", "1a", 0, 0, 0], ["Rb", "1e", 0.5, 0.5, 0], ["La", "1f", 0, 0.5, 0.5], ["Dy", "1g", 0.5, 0, 0.5], ["S", "2m", 0.2454, 0, 0.6991], ["S", "2n", 0.2794, 0.5, 0.305]], "relaxed_in": "r²SCAN+rVV10", "starting_structure": "a calculated one from the Alexandria database"}, "values": {"electron_mass_mₑ": 0.63, "electron_masses_by_direction_mₑ": {"along b": 0.58, "along a": 0.6, "normal to the ab plane": 0.75}, "electron_density_of_states_mass_mₑ": 0.97, "effective_density_of_conduction_states_at_300_K_per_cm3": 2.4e+19, "conduction_bottom_at": "zone-boundary point k = (0.5, 0.5, −0.5)", "distance_to_the_next_conduction_band_eV": 0.05, "hole_mass_mₑ": 1.1, "hole_masses_by_direction_mₑ": {"at 4° from a": 0.72, "along b": 0.97, "at 4° from the normal to the ab plane": 4.2}, "hole_density_of_states_mass_mₑ": 1.6, "effective_density_of_valence_states_at_300_K_per_cm3": 5.2e+19, "valence_top_at": "Γ", "distance_to_the_next_valence_band_eV": 0.0}, "ground_state": {"method": "r²SCAN+rVV10", "program": "our DFT code", "energy_above_hull_meV_per_atom": 12, "magnetic_order_without_4f_moments": "none"}, "run_times": {"this_property": ["Our DFT code, r²SCAN+rVV10 single point with band energies, 5 runs (8 atoms, 48 k-points): from 6 s (bands at 258 k-points) to 14 s (bands at 320 k-points) on 16 vCPUs (Intel Xeon), summing to 51 s.", "BoltzTraP2, band interpolation and Boltzmann transport (8 atoms, 7 bands, 584 irreducible k-points): 8 s on 4 vCPUs (AMD EPYC).", "Together these used 14 vCPU-minutes."]}}